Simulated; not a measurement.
{"formula": "Tl3TbAc2Te6", "space_group": "C2/m", "property": "refractive index and optical absorption", "method": {"name": "r²SCAN+rVV10 by independent particles, moved to HSE06's gap, without excitons, local fields, phonons or spin–orbit coupling", "program": "our DFT code", "known_error": "We have no test with 4f electrons held in the core, and in our tests on 54 other crystals with direct gaps over 1.2 eV, it missed the refractive index measured below the gap by 3% on average."}, "notes": ["If p, d or f levels of Tl and Te form a band edge, spin–orbit coupling mixes them, which can brighten a weak or forbidden transition, though not one that parity forbids, and can shrink the spread between polarisations. The 4f electrons of Tb are held in the core, so every transition from or to them is missing, and the real crystal can absorb light below these onsets.", "The onsets share the error of HSE06's gap. In our tests on six semiconductors with 4f electrons in the core, HSE06's gap was narrower than the measured one, mostly an edge of absorption, by 0.35 eV on average and by up to 0.6.", "Coordinates of k are in the reciprocal axes of the conventional cell.", "The remaining notes are on the crystal's structure and ground state.", "Tb is calculated as trivalent, with its 4f electrons held in the core, so their moment and levels are left out. Its PAW file is pslibrary's, regenerated with an added f projector that was set by agreement with VASP.", "The gap in r²SCAN+rVV10 is typically 20 to 30% too narrow, by our tests.", "With spin–orbit coupling a gap in r²SCAN+rVV10 is usually too narrow, so it needn't be nearer the real one than the gap without.", "The ground state's values with spin–orbit coupling are our DFT code's without it, plus the changes that VASP finds in r²SCAN, since our DFT code can't add it with our PAW files that hold 4f electrons in the core."], "caution": "Some of these results are doubtful; see the notes after them.", "values": {"refractive_index_at_long_wavelengths": 2.88, "electronic_permittivity": 8.27, "refractive_index_at_589_nm": 3.3, "birefringence_at_long_wavelengths": 0.012, "birefringence_at_589_nm": 0.005, "abbe_number": null, "onset_of_direct_absorption_at_1_per_μm_eV": 2.41, "onset_above_band_gap_eV": 0.96, "onset_of_direct_absorption_at_10_per_μm_eV": 2.91, "direct_absorption_at_589_nm_per_μm": 0.051, "efficiency_of_an_ideal_solar_cell_0.5_μm_thick_by_direct_absorption_percent": 8.1}, "structure": {"cell": {"a": 8.086, "b": 13.981, "c": 8.472, "beta": 108.51}, "sites": [["Tl", "2a", 0, 0, 0], ["Tl", "4g", 0, 0.3291, 0], ["Tb", "2d", 0, 0.5, 0.5], ["Ac", "4h", 0, 0.1659, 0.5], ["Te", "4i", 0.2621, 0, 0.7303], ["Te", "8j", 0.2323, 0.3425, 0.725]], "relaxed_in": "r²SCAN+rVV10", "starting_structure": "a calculated one from the Alexandria database"}, "ground_state": {"method": "r²SCAN+rVV10", "program": "our DFT code", "energy_above_hull_meV_per_atom": 25, "magnetic_order_without_4f_moments": "none"}, "notes_on_the_results": {"notes": ["Every transition is moved up by 0.20 eV, which makes the least direct gap 2.04 eV, as in HSE06. The band gap in HSE06 is 1.45 eV, and without phonons nothing is absorbed between the two.", "The transition across r²SCAN+rVV10's least direct gap, at the zone-boundary point k = (0, 0, 0.5), is weak: its Kane energy 2|p|²/m is 0.24 eV, as a mean over polarisations. The first transition at that point whose mean Kane energy is 1 eV or more lies 0.93 eV higher.", "Direct absorption that is under 1 per μm, but can still matter in a thick piece, begins at the least direct gap of 2.04 eV.", "Some polarisation reaches 1 per μm at 2.36 eV, and at 2.45 eV all of them do, a spread of 0.09 eV. The first polarisation lies at 54° from a and the last along b, 90° apart.", "Up to 9 eV, the mean ε₂, smoothed by 0.1 eV, has a peak of 17 at 4.3 eV.", "Light of 589 nm lies above the direct gap, so the index there is the real part of a complex one, which we haven't tested and which can change fast with the wavelength. The mean index rises by 0.4936 from 656 to 486 nm, for an Abbe number of 4.7, which doesn't count, since the crystal absorbs at or near those wavelengths.", "Sunlight (AM1.5G) offers 30.7 mA/cm² above the band gap of 1.45 eV, of which a film 500 nm thick on a mirror, with no reflection at its front, absorbs 7.9 by direct transitions. With only the radiative loss of a perfect absorber with that gap, a film's efficiency would be 8.1%. With so indirect a gap a real film also absorbs with a phonon's help, as silicon does, and could be far more efficient.", "Spin–orbit coupling, which is left out, narrows the least direct gap by an estimated 0.22 eV, and may move the onsets by as much. The absorption at 589 nm could then be much stronger.", "The remaining notes are on the crystal's structure and ground state.", "The ground state's band edges weren't searched for again with spin–orbit coupling, so its gap with that may be too wide."]}, "run_times": {"this_property": ["Our DFT code, HSE06 single point with band energies (12 atoms, 3×3×3 k-mesh, bands at 7 k-points): 7.4 min on 32 vCPUs (Intel Xeon).", "Our DFT code, r²SCAN+rVV10 single point with independent-particle optics, 2 runs (12 atoms, 36 k-points): 64 s (1 k-point for the optics, 55 empty bands) and 37 min (106 empty bands, k·p interpolation between the k-points) on 4 vCPUs (Intel Xeon).", "Together these used 6.5 vCPU-hours."]}}